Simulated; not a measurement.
{"formula": "HoBi2O4Cl", "space_group": "P4/mmm", "property": "large polarons", "method": {"name": "r²SCAN, by Fröhlich's model and Feynman's solution of it, from the band masses, the Born charges and the vibrations at Γ", "program": "our DFT code", "known_error": "In our tests on six simple semiconductors and halides, the electrons' coupling lay within 20% of the value that follows from measurements in five (listed by Devreese, arXiv:cond-mat/0004497) and was half of it in CuCl (whose measured phonon we took from memory), and holes, edges of d or f bands and compounds of Pb, Bi or Po weren't tested; none of those tests used our PAW files with 4f in the core."}, "notes": ["Spin–orbit coupling is left out. Where an edge is made of the levels of Bi, other than s levels, it can change that carrier's mass severalfold, and the other values change with the mass.", "With 4f held in the core, the band edges are those of the other electrons, and the real crystal may have a 4f level between them.", "Masses are in electron masses, at the polar phonons' energy from each band edge, and α is the Fröhlich coupling. The model leaves out short-range forces, which can trap a carrier whatever its α.", "The remaining notes are on the crystal's structure and ground state.", "Ho is calculated as trivalent, with its 4f electrons held in the core, so their moment and levels are left out. Its PAW file is pslibrary's, regenerated with an added f projector that was set by agreement with VASP.", "The gap in r²SCAN is typically 20 to 30% too narrow, by our tests.", "With spin–orbit coupling a gap in r²SCAN is usually too narrow, so it needn't be nearer the real one than the gap without.", "The ground state's values with spin–orbit coupling are our DFT code's without it, plus the changes that VASP finds in r²SCAN, since our DFT code can't add it with our PAW files that hold 4f electrons in the core."], "caution": "The crystal's structure or ground state is in some doubt; see the notes after the results.", "values": {"electron_frohlich_coupling": 1.46, "electron_polaron_binding_meV": 70, "electron_polaron_mass_m_e": 0.37, "hole_frohlich_coupling": 2.89, "hole_polaron_binding_meV": 143, "hole_polaron_mass_m_e": 2.0, "mean_longitudinal_polar_phonon_meV": 48}, "structure": {"cell": {"a": 3.848, "c": 8.965}, "sites": [["Ho", "1a", 0, 0, 0], ["Bi", "2h", 0.5, 0.5, 0.2766], ["O", "4i", 0, 0.5, 0.1523], ["Cl", "1b", 0, 0, 0.5]], "relaxed_in": "r²SCAN", "starting_structure": "a measured one from the Crystallography Open Database"}, "ground_state": {"method": "r²SCAN", "program": "our DFT code", "energy_above_hull_meV_per_atom": 0, "magnetic_order_without_4f_moments": "none"}, "notes_on_the_results": {"notes": ["ε∞ is 5.07 and ε₀ is 23.7, and 1/ε∞ − 1/ε₀, as a mean over directions, is 0.154. The longitudinal polar modes that screen most lie between 17 and 69 meV. One mean stands for them only roughly.", "Electrons, at Γ: the conductivity mass is 0.28, and α uses ⟨√m⟩² = 0.29. Summed over the polar modes, α is 1.46, and with a mean phonon of 47 meV the length √(ħ/2mω) is 16.7 Å. The polaron is bound by 70.3 meV, and its mass is 0.37.", "Holes, at R: the conductivity mass is 0.97, and α uses ⟨√m⟩² = 1.1. Summed over the polar modes, α is 2.89, and with a mean phonon of 48 meV the length √(ħ/2mω) is 8.4 Å. The polaron is bound by 143 meV, and its mass is 2.0. With the band's anisotropy, the coupling is taken to add to the polaron's mass as α = 3.38 would in a round band. By direction and band, the masses run from about 0.51 to 3.7 or more, so one mass stands for them only roughly.", "The remaining notes are on the crystal's structure and ground state.", "The ground state's band edges weren't searched for again with spin–orbit coupling, so its gap with that may be too wide."]}, "run_times": {"this_property": ["Our DFT code, r²SCAN DFPT Γ-point phonons, permittivity and Born charges with their ground state (8 atoms, 100 k-points, 400-point k-mesh for the field's response in a reduced basis, 1,176-point k-mesh for the sum of the electric susceptibility): 1.7 min on 16 vCPUs (AMD EPYC).", "Our DFT code, r²SCAN single point with band energies, 4 runs (8 atoms, 72 k-points): from 4 s (bands at 7 k-points) to 8 s (bands at 56 k-points) on 4 vCPUs (AMD EPYC), summing to 24 s.", "Together these used 28 vCPU-minutes."]}}